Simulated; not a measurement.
{"formula": "Pd3Ag6Au2", "space_group": "P-1", "property": "orbital make-up of the electronic states", "method": {"name": "r²SCAN, with Löwdin's projections of the states", "program": "our DFT code", "known_error": "In our tests on 61 crystals, our DFT code and VASP agreed within 0.05 eV on a centre and 1 point on a share nine times in ten, but another choice of orbitals often changes a share by 10 to 60% of itself, and typically moves a centre by 0.1 eV, or by 0.3 for an early metal's d and 0.7 for a metal's p."}, "notes": ["Our DFT code projects the states on free atoms' orbitals, made orthogonal by Löwdin's method, and our own script averages over energy, so counts and shares are approximate.", "A shell's centre is the mean energy of the middle 80% of its filled states, over all its element's atoms, and its marks are the means around their 10% and 90% points. Its count includes its share of the bonds, so a formally empty shell has one too.", "Energies are from the Fermi level, and states are counted down to −12 eV. A shell may have gaps between its marks, so its centre is a mean and needn't be a level. Weight in a distant band can pull a mark far out, and the centre too.", "Densities of states are of both spins, and are converged to about 5%, except beside narrow peaks and in dips. Those at the Fermi level are averaged over about 0.1 eV, so beside a steep edge they take in its tail.", "These states are calculated without spin–orbit coupling, which would split Au 5d."], "caution": "Some of these results are doubtful; see the notes after them.", "values": {"filled_shells": {"Pd 4d": {"electrons_per_atom": 9.5, "centre_eV": -2.1, "lower_mark_eV": -4.6, "upper_mark_eV": -1.0}, "Ag 4d": {"electrons_per_atom": 9.9, "centre_eV": -4.52, "lower_mark_eV": -5.9, "upper_mark_eV": -2.7}, "Au 5d": {"electrons_per_atom": 9.8, "centre_eV": -4.27, "lower_mark_eV": -6.0, "upper_mark_eV": -2.2}}, "states_at_the_fermi_level_per_eV_per_atom": 0.26, "mean_states_per_eV_per_atom_in_ranges_from_the_fermi_level": {"−1.5 to 0 eV": 0.84, "−0.3 to 0 eV": 0.27, "0 to 0.3 eV": 0.27, "0 to 1.5 eV": 0.27}, "shares_at_the_fermi_level_percent": {"Pd 4d": 29, "Ag 4d": 9, "Au 5d": 5, "the rest": 57}, "states_at_the_fermi_level_per_eV_per_atom_of_its_element": {"Pd 4d": 0.27, "Ag 4d": 0.041, "Au 5d": 0.073}}, "structure": {"cell": {"a": 4.959, "b": 6.383, "c": 6.436, "alpha": 107.71, "beta": 105.08, "gamma": 97.49}, "sites": [["Pd", "1a", 0, 0, 0], ["Pd", "2i", 0.0901, 0.8184, 0.3619], ["Ag", "2i", 0.1812, 0.6372, 0.7262], ["Ag", "2i", 0.3613, 0.2677, 0.4542], ["Ag", "2i", 0.4507, 0.0896, 0.8152], ["Au", "2i", 0.2688, 0.4503, 0.0909]], "relaxed_in": "r²SCAN", "starting_structure": "a calculated one from the Alexandria database"}, "ground_state": {"method": "r²SCAN", "program": "our DFT code", "energy_above_hull_meV_per_atom": 11, "magnetic_order": "none"}, "notes_on_the_results": {"notes": ["Within 1.5 eV of the Fermi level the density of states, per eV and atom and averaged over about 0.1 eV, is highest (1.78) at −1.30 eV. Within 1.5 eV of the Fermi level it is lowest (0.26) at the Fermi level.", "The rest of the states lies in shells that aren't named, such as most elements' outer s, or in no orbital, as between the atoms. At the Fermi level it is so large that the named shells are a poor description. Most metals' empty p shells aren't projected on, so their neighbours' counts and shares take in part of that weight."]}, "run_times": {"this_property": ["Our DFT code, r²SCAN single point with density of states (11 atoms, 288 k-points, 1,848-point k-mesh for the density of states): 93 s on 16 vCPUs (AMD EPYC)."]}}